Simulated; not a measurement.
{"material": "amorphous Si₈₀Ti₂₀ oxide", "family": "silicate glasses and oxynitrides", "design": {"base": "Si", "second": "Ti", "second_percent": 20, "third": null, "third_percent": 0, "fourth": null, "fourth_percent": 0, "nitrogen": 0}, "nominal_atomic_percent": {"O": 66.67, "Si": 26.67, "Ti": 6.67}, "method": "The learned potential PET-MAD-S 1.6 cooled 6 melts of about 102 atoms (starting temperature 4100 to 4500 K) at 90 to 99 K/ps, with its pressure corrected to DFT's, to 45% of their starting temperature, and then to 300 K in a few ps. r²SCAN+rVV10 then relaxed each glass's atoms and volume at 0 K. Springs kept the hot anions from pairing. So fast a quench leaves more disorder than a real glass has, and the composition may really crystallise or unmix. VASP then calculated the cells in r²SCAN+rVV10 at one k-point, without spin. A cell counts as relaxed if no force is over 0.15 eV/Å. A learned potential proposes how the ions follow a strain or a field, and directions in which it slides are pinned. That can leave one cell's modulus a fifth too high. The moduli are Voigt's averages, an upper bound. Neighbours are counted within 1.32 times the cation's usual distance to its three nearest anions, and their means are over the cations. The mean bond length averages each kind of bond's median. The formation energy is from the elements' crystals and molecules, whose runs had their own cutoff and k-meshes, with no correction. The electrons' responses are plain r²SCAN's. The spectrum is of independent electrons on a finer mesh, with the empty bands raised by HSE06's shift. Tauc's line is fitted where α is 30,000 to 200,000 per cm, and no gap is given where it ends well below the cells' lowest transitions. The index is at 633 nm, from ε∞ in a finite field, with that spectrum's dispersion.", "check_against_measurements": {"summary": "Against measurements on dense films and bulk glasses of oxides and oxynitrides, this method's mean error, and its root-mean-square error in a change, were: density 1% low and 5% (45 cases); Young's modulus 18% low and 21% (29 cases); index 1% high and 3% (34 cases); dielectric constant κ 3% low and 37% (76 cases); Tauc gap 13% low and 23% (31 cases, and 1 with no value). Over amorphous materials of all sorts, they were 1% high and 2% for 50 bond lengths, and 1% high and 13% for 53 coordination numbers. No formation energy or thermal conductivity was compared.", "properties": {"density": {"bar": "met", "least_change_taken_as_resolved": "12%"}, "Young's modulus": {"bar": "missed, with an error in a change of 21% (23% among films), against a bar of 11% and 64% for predicting no change", "least_change_taken_as_resolved": "26%"}, "refractive index": {"bar": "missed, with an error in a change of 4.1% among films, against a bar of 3.5% and 19% for predicting no change", "least_change_taken_as_resolved": "7%"}, "dielectric constant κ": {"bar": "missed, with an error in a change of 37% (45% among films), against a bar of 15% and 90% for predicting no change", "least_change_taken_as_resolved": "45%"}, "Tauc gap": {"bar": "missed, with an error in a change of 23%, against a bar of 9% and 39% for predicting no change", "least_change_taken_as_resolved": "26%"}, "mean bond length": {"bar": "missed, with an error in a change of 2.7% among films, against a bar of 2% and 22% for predicting no change", "least_change_taken_as_resolved": "4%"}, "mean coordination number": {"bar": "missed, with an error in a change of 13% (15% among films), against a bar of 10% and 69% for predicting no change", "least_change_taken_as_resolved": "17%"}}}, "density_g_per_cm3": {"mean": 2.435, "standard_error": 0.057, "cells": 6}, "youngs_modulus_gpa": {"mean": 63.562, "standard_error": 5.293, "cells": 6}, "refractive_index": {"mean": 1.593, "standard_error": 0.026, "cells": 4}, "static_dielectric_constant": {"mean": 5.179, "standard_error": 0.322, "cells": 4}, "tauc_gap_ev": {"mean": 4.888, "standard_error": 0.182, "cells": 4}, "mean_coordination": {"mean": 4.074, "standard_error": 0.034, "cells": 6}, "mean_bond_length_angstrom": {"mean": 1.665, "standard_error": 0.003, "cells": 6}, "formation_energy_ev_per_atom": {"mean": -3.019, "standard_error": 0.006, "cells": 6}, "reuss_lower_bound_on_youngs_modulus_gpa": 50.976, "neighbours": {"O": {"Si": {"number": 1.596, "median_distance_angstrom": 1.62}, "Ti": {"number": 0.441, "median_distance_angstrom": 1.828}}, "Si": {"O": {"number": 4.0, "median_distance_angstrom": 1.62}}, "Ti": {"O": {"number": 4.366, "median_distance_angstrom": 1.828}}}, "spectrum": {"note": "Near and below the gap it includes the defect states that so fast a quench leaves.", "photon_energy_ev": [3.9, 4.4, 4.9, 5.4, 5.9, 6.4, 6.9, 7.4, 7.9], "epsilon_2": [0.0, 0.0, 0.015, 0.233, 0.737, 1.242, 1.23, 1.214, 1.184]}, "notes_on_the_results": {"remarks": ["HSE06's highest filled and lowest empty levels at Γ, which may be a defect's, lie 4.69, 5.10, 5.02, 5.49 eV apart in the cells. It puts the six levels on each side of the gap 1.32 eV further apart, on average, than r²SCAN does.", "Tauc's line is fitted to the cells' mean r²SCAN spectrum of independent electrons, raised by that much, where α is 30,000 to 200,000 cm⁻¹. α first reaches 10,000 cm⁻¹ at 5.10 eV and 100,000 cm⁻¹ at 5.85 eV.", "The cells' own indices are 1.651, 1.620, 1.551, 1.548, and those cells' mean density is 2.435 g/cm³."]}, "run_times": ["melt and quench on the learned potential PET-MAD-S 1.6 (with VASP's single points, to correct its pressure), 6 runs (99 to 102 atoms): 5,680 to 7,002 s each on 4 vCPUs (AMD EPYC, Intel Xeon).", "r²SCAN+rVV10 relaxation in VASP, 6 runs (99 to 102 atoms): 260 to 1,578 s each on 16 vCPUs (AMD EPYC, Intel Xeon).", "r²SCAN response to a field in VASP, 4 runs (99 to 102 atoms): 835 to 1,835 s each on 16 vCPUs (AMD EPYC, Intel Xeon).", "r²SCAN+rVV10 force constants in VASP, 4 runs (99 to 102 atoms): 599 to 1,009 s each on 16 vCPUs (AMD EPYC).", "r²SCAN+rVV10 elastic constants in VASP, 6 runs (99 to 102 atoms): 783 to 1,537 s each on 16 vCPUs (AMD EPYC, Intel Xeon).", "HSE06 levels in VASP, 4 runs (99 to 102 atoms): 143 to 212 s each on 16 vCPUs (AMD EPYC).", "r²SCAN optical spectrum in VASP, 4 runs (99 to 102 atoms): 627 to 891 s each on 16 vCPUs (AMD EPYC).", "r²SCAN response to a field in VASP (again, by damped steps, as the Born charges had missed their sum rule), 2 runs (99 to 102 atoms): 1,043 to 1,167 s each on 16 vCPUs (Intel Xeon)."]}